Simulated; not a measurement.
{"material": "amorphous Ta₀.₆Pr₀.₄O₂.₁ on 4H-SiC", "family": "amorphous insulators on GaN and silicon carbide", "design": {"channel": "4H-SiC", "host": "Ta", "guest": "Pr", "share": 0.4, "nitrogen": 0}, "what": "one periodic stack of amorphous Ta₀.₆Pr₀.₄O₂.₁ and 4H-SiC(0001), with two interfaces", "formula": "Pr12Ta18C120H24O75Si120", "method": "Quenched from the melt with the learned potential PET-MAD, and partly relaxed in r²SCAN (our DFT code) with the channel's inner planes held. The barriers use this stack's line-up, HSE06 edges for the channel, and dielectric-dependent PBE0 edges for the vibrating glass. The channel is two mirrored halves, whose backs are capped with hydrogen and face each other across a gap.", "check_against_measurements": {"summary": "Barriers for holes were compared with 18 photoemission values from three groups, mostly of simple oxides on GaN. A change of insulator within one group's values was 0.63 eV off, against 1.03 eV for predicting no change, but among the metal oxides alone it was hardly better than predicting no change. Barriers for electrons failed the same check (1.6 eV off, no better than no change), and oxynitrides, the interface's own dipole and the other properties are unchecked.", "properties": {"barrier for holes": {"bar": "missed, with an error in a change of 0.63 eV, where 0.5 was allowed and predicting no change gives 1.03", "least_change_taken_as_resolved": "0.65 eV"}}, "failed": {"barrier for electrons": "an error in a change of 1.63 eV, against a bar of 0.50 and 1.60 for predicting no change"}}, "caveats": ["The learned potential treated Pr as La. DFT has Pr with its 4f shell in the core, so the edges leave out any 4f levels.", "The hybrid's gaps of these glasses can miss those of real films by about 2 eV either way. Silica's is 9.9 eV against a measured 8.9 (Afanas'ev and Stesmans, 2000), and MgO's barriers on GaN are 2.3 eV for holes and 0.1 for electrons, against a measured 1.2 and 2.8 (Supardan and colleagues, 2019)."], "caution": "Some of these results are doubtful; see the notes after them.", "quench_ps": 13.8, "barriers_ev": {"electrons": 0.41, "holes": 2.313}, "r2scan_gap_at_one_k_point_ev": 2.343, "largest_force_left_ev_angstrom": 0.088, "structure_from_learned_potential": {"lattice_angstrom": [[9.228, 5.328, 0.0], [-9.228, 5.328, 0.0], [0.0, 0.0, 45.053]], "sites_fractional": [["Si", 0.002, 0.5024, 0.609], ["Si", 0.1691, 0.8373, 0.6068], ["Si", 0.0039, 0.0027, 0.6089], ["Si", 0.1687, 0.339, 0.6076], ["Si", 0.3355, 0.6722, 0.6065], ["Si", 0.3352, 0.1663, 0.606], ["Si", 0.4981, 0.4964, 0.609], ["Si", 0.6704, 0.8385, 0.609], ["Si", 0.5027, 0.0034, 0.6089], ["Si", 0.6641, 0.3357, 0.609], ["Si", 0.8338, 0.6746, 0.6109], ["Si", 0.8341, 0.1714, 0.6094], ["C", 0.1661, 0.6688, 0.594], ["C", 0.3359, 0.0012, 0.5933], ["C", 0.1682, 0.1697, 0.5949], ["C", 0.336, 0.5036, 0.5941], ["C", 0.5044, 0.8378, 0.5945], ["C", 0.5, 0.3337, 0.5935], ["C", 0.6654, 0.6676, 0.5958], ["C", 0.8372, 0.0041, 0.5953], ["C", 0.6677, 0.1708, 0.5948], ["C", 0.8339, 0.5047, 0.5969], ["C", 0.0004, 0.8356, 0.5945], ["C", 0.0008, 0.3362, 0.5943], ["Si", 0.166, 0.6666, 0.5522], ["Si", 0.3342, 0.0002, 0.5519], ["Si", 0.1663, 0.1669, 0.5524], ["Si", 0.3341, 0.5006, 0.5523], ["Si", 0.5013, 0.8343, 0.5525], ["Si", 0.5002, 0.3333, 0.552], ["Si", 0.6663, 0.6667, 0.5531], ["Si", 0.834, 0.0008, 0.5529], ["Si", 0.6668, 0.1675, 0.5528], ["Si", 0.8334, 0.501, 0.5534], ["Si", 0.9994, 0.8333, 0.5525], ["Si", 0.9998, 0.3338, 0.5525], ["C", 0.1667, 0.5, 0.5385], ["C", 0.3333, 0.8333, 0.5385], ["C", 0.1667, 1.0, 0.5385], ["C", 0.3333, 0.3333, 0.5385], ["C", 0.5, 0.6667, 0.5385], ["C", 0.5, 0.1667, 0.5385], ["C", 0.6667, 0.5, 0.5385], ["C", 0.8333, 0.8333, 0.5385], ["C", 0.6667, 1.0, 0.5385], ["C", 0.8333, 0.3333, 0.5385], ["C", 0.0, 0.6667, 0.5385], ["C", 0.0, 0.1667, 0.5385], ["Si", 0.1667, 0.5, 0.4965], ["Si", 0.3333, 0.8333, 0.4965], ["Si", 0.1667, 1.0, 0.4965], ["Si", 0.3333, 0.3333, 0.4965], ["Si", 0.5, 0.6667, 0.4965], ["Si", 0.5, 0.1667, 0.4965], ["Si", 0.6667, 0.5, 0.4965], ["Si", 0.8333, 0.8333, 0.4965], ["Si", 0.6667, 1.0, 0.4965], ["Si", 0.8333, 0.3333, 0.4965], ["Si", 0.0, 0.6667, 0.4965], ["Si", 0.0, 0.1667, 0.4965], ["C", 0.1667, 0.6667, 0.4825], ["C", 0.3333, 0.0, 0.4825], ["C", 0.1667, 0.1667, 0.4825], ["C", 0.3333, 0.5, 0.4825], ["C", 0.5, 0.8333, 0.4825], ["C", 0.5, 0.3333, 0.4825], ["C", 0.6667, 0.6667, 0.4825], ["C", 0.8333, 0.0, 0.4825], ["C", 0.6667, 0.1667, 0.4825], ["C", 0.8333, 0.5, 0.4825], ["C", 0.0, 0.8333, 0.4825], ["C", 0.0, 0.3333, 0.4825], ["Si", 0.1667, 0.6667, 0.4406], ["Si", 0.3333, 0.0, 0.4406], ["Si", 0.1667, 0.1667, 0.4406], ["Si", 0.3333, 0.5, 0.4406], ["Si", 0.5, 0.8333, 0.4406], ["Si", 0.5, 0.3333, 0.4406], ["Si", 0.6667, 0.6667, 0.4406], ["Si", 0.8333, 0.0, 0.4406], ["Si", 0.6667, 0.1667, 0.4406], ["Si", 0.8333, 0.5, 0.4406], ["Si", 0.0, 0.8333, 0.4406], ["Si", 0.0, 0.3333, 0.4406], ["C", 1.0, 0.5, 0.4268], ["C", 0.1667, 0.8333, 0.4268], ["C", 0.0, 0.0, 0.4268], ["C", 0.1667, 0.3333, 0.4268], ["C", 0.3333, 0.6667, 0.4268], ["C", 0.3333, 0.1667, 0.4268], ["C", 0.5, 0.5, 0.4268], ["C", 0.6667, 0.8333, 0.4268], ["C", 0.5, 1.0, 0.4268], ["C", 0.6667, 0.3333, 0.4268], ["C", 0.8333, 0.6667, 0.4268], ["C", 0.8333, 0.1667, 0.4268], ["Si", 1.0, 0.5, 0.3847], ["Si", 0.1667, 0.8333, 0.3847], ["Si", 0.0, 0.0, 0.3847], ["Si", 0.1667, 0.3333, 0.3847], ["Si", 0.3333, 0.6667, 0.3847], ["Si", 0.3333, 0.1667, 0.3847], ["Si", 0.5, 0.5, 0.3847], ["Si", 0.6667, 0.8333, 0.3847], ["Si", 0.5, 1.0, 0.3847], ["Si", 0.6667, 0.3333, 0.3847], ["Si", 0.8333, 0.6667, 0.3847], ["Si", 0.8333, 0.1667, 0.3847], ["C", 0.1667, 0.6667, 0.3707], ["C", 0.3333, 0.0, 0.3707], ["C", 0.1667, 0.1667, 0.3707], ["C", 0.3333, 0.5, 0.3707], ["C", 0.5, 0.8333, 0.3707], ["C", 0.5, 0.3333, 0.3707], ["C", 0.6667, 0.6667, 0.3707], ["C", 0.8333, 0.0, 0.3707], ["C", 0.6667, 0.1667, 0.3707], ["C", 0.8333, 0.5, 0.3707], ["C", 0.0, 0.8333, 0.3707], ["C", 0.0, 0.3333, 0.3707], ["H", 0.1667, 0.6667, 0.347], ["H", 0.3333, 0.0, 0.347], ["H", 0.1667, 0.1667, 0.347], ["H", 0.3333, 0.5, 0.347], ["H", 0.5, 0.8333, 0.347], ["H", 0.5, 0.3333, 0.347], ["H", 0.6667, 0.6667, 0.347], ["H", 0.8333, 0.0, 0.347], ["H", 0.6667, 0.1667, 0.347], ["H", 0.8333, 0.5, 0.347], ["H", 0.0, 0.8333, 0.347], ["H", 0.0, 0.3333, 0.347], ["Si", 0.9979, 0.4988, 0.0009], ["Si", 0.1663, 0.8362, 0.0002], ["Si", 0.0002, 0.9984, 0.0005], ["Si", 0.1628, 0.3295, 0.9999], ["Si", 0.334, 0.661, 0.9978], ["Si", 0.3334, 0.1664, 0.0009], ["Si", 0.5014, 0.4966, 0.9982], ["Si", 0.6672, 0.8324, 0.9994], ["Si", 0.4962, 0.9953, 0.9998], ["Si", 0.6645, 0.327, 0.9989], ["Si", 0.8327, 0.668, 0.9991], ["Si", 0.8326, 0.1638, 0.001], ["C", 0.1672, 0.6665, 0.0124], ["C", 0.3325, 0.9996, 0.0144], ["C", 0.1652, 0.1653, 0.0141], ["C", 0.3327, 0.4953, 0.0128], ["C", 0.4989, 0.8291, 0.013], ["C", 0.5009, 0.3317, 0.0136], ["C", 0.6657, 0.6653, 0.0131], ["C", 0.8335, 0.998, 0.0139], ["C", 0.6652, 0.1624, 0.0139], ["C", 0.8313, 0.4992, 0.0129], ["C", 0.9986, 0.8318, 0.0142], ["C", 0.9985, 0.3327, 0.0143], ["Si", 0.1671, 0.6668, 0.0554], ["Si", 0.3333, 0.0001, 0.0561], ["Si", 0.1665, 0.1666, 0.056], ["Si", 0.3336, 0.4993, 0.0552], ["Si", 0.4998, 0.8322, 0.0554], ["Si", 0.5003, 0.3332, 0.0556], ["Si", 0.6662, 0.6663, 0.0554], ["Si", 0.8331, 0.9994, 0.056], ["Si", 0.6662, 0.1659, 0.0558], ["Si", 0.8328, 0.5, 0.0555], ["Si", 0.9996, 0.833, 0.056], ["Si", 0.9999, 0.3335, 0.0562], ["C", 0.1667, 0.5, 0.0697], ["C", 0.3333, 0.8333, 0.0697], ["C", 0.1667, 1.0, 0.0697], ["C", 0.3333, 0.3333, 0.0697], ["C", 0.5, 0.6667, 0.0697], ["C", 0.5, 0.1667, 0.0697], ["C", 0.6667, 0.5, 0.0697], ["C", 0.8333, 0.8333, 0.0697], ["C", 0.6667, 1.0, 0.0697], ["C", 0.8333, 0.3333, 0.0697], ["C", 0.0, 0.6667, 0.0697], ["C", 0.0, 0.1667, 0.0697], ["Si", 0.1667, 0.5, 0.1118], ["Si", 0.3333, 0.8333, 0.1118], ["Si", 0.1667, 1.0, 0.1118], ["Si", 0.3333, 0.3333, 0.1118], ["Si", 0.5, 0.6667, 0.1118], ["Si", 0.5, 0.1667, 0.1118], ["Si", 0.6667, 0.5, 0.1118], ["Si", 0.8333, 0.8333, 0.1118], ["Si", 0.6667, 1.0, 0.1118], ["Si", 0.8333, 0.3333, 0.1118], ["Si", 0.0, 0.6667, 0.1118], ["Si", 0.0, 0.1667, 0.1118], ["C", 0.1667, 0.6667, 0.1258], ["C", 0.3333, 0.0, 0.1258], ["C", 0.1667, 0.1667, 0.1258], ["C", 0.3333, 0.5, 0.1258], ["C", 0.5, 0.8333, 0.1258], ["C", 0.5, 0.3333, 0.1258], ["C", 0.6667, 0.6667, 0.1258], ["C", 0.8333, 0.0, 0.1258], ["C", 0.6667, 0.1667, 0.1258], ["C", 0.8333, 0.5, 0.1258], ["C", 0.0, 0.8333, 0.1258], ["C", 0.0, 0.3333, 0.1258], ["Si", 0.1667, 0.6667, 0.1677], ["Si", 0.3333, 0.0, 0.1677], ["Si", 0.1667, 0.1667, 0.1677], ["Si", 0.3333, 0.5, 0.1677], ["Si", 0.5, 0.8333, 0.1677], ["Si", 0.5, 0.3333, 0.1677], ["Si", 0.6667, 0.6667, 0.1677], ["Si", 0.8333, 0.0, 0.1677], ["Si", 0.6667, 0.1667, 0.1677], ["Si", 0.8333, 0.5, 0.1677], ["Si", 0.0, 0.8333, 0.1677], ["Si", 0.0, 0.3333, 0.1677], ["C", 1.0, 0.5, 0.1815], ["C", 0.1667, 0.8333, 0.1815], ["C", 0.0, 0.0, 0.1815], ["C", 0.1667, 0.3333, 0.1815], ["C", 0.3333, 0.6667, 0.1815], ["C", 0.3333, 0.1667, 0.1815], ["C", 0.5, 0.5, 0.1815], ["C", 0.6667, 0.8333, 0.1815], ["C", 0.5, 1.0, 0.1815], ["C", 0.6667, 0.3333, 0.1815], ["C", 0.8333, 0.6667, 0.1815], ["C", 0.8333, 0.1667, 0.1815], ["Si", 1.0, 0.5, 0.2235], ["Si", 0.1667, 0.8333, 0.2235], ["Si", 0.0, 0.0, 0.2235], ["Si", 0.1667, 0.3333, 0.2235], ["Si", 0.3333, 0.6667, 0.2235], ["Si", 0.3333, 0.1667, 0.2235], ["Si", 0.5, 0.5, 0.2235], ["Si", 0.6667, 0.8333, 0.2235], ["Si", 0.5, 1.0, 0.2235], ["Si", 0.6667, 0.3333, 0.2235], ["Si", 0.8333, 0.6667, 0.2235], ["Si", 0.8333, 0.1667, 0.2235], ["C", 0.1667, 0.6667, 0.2375], ["C", 0.3333, 0.0, 0.2375], ["C", 0.1667, 0.1667, 0.2375], ["C", 0.3333, 0.5, 0.2375], ["C", 0.5, 0.8333, 0.2375], ["C", 0.5, 0.3333, 0.2375], ["C", 0.6667, 0.6667, 0.2375], ["C", 0.8333, 0.0, 0.2375], ["C", 0.6667, 0.1667, 0.2375], ["C", 0.8333, 0.5, 0.2375], ["C", 0.0, 0.8333, 0.2375], ["C", 0.0, 0.3333, 0.2375], ["H", 0.1667, 0.6667, 0.2613], ["H", 0.3333, 0.0, 0.2613], ["H", 0.1667, 0.1667, 0.2613], ["H", 0.3333, 0.5, 0.2613], ["H", 0.5, 0.8333, 0.2613], ["H", 0.5, 0.3333, 0.2613], ["H", 0.6667, 0.6667, 0.2613], ["H", 0.8333, 0.0, 0.2613], ["H", 0.6667, 0.1667, 0.2613], ["H", 0.8333, 0.5, 0.2613], ["H", 0.0, 0.8333, 0.2613], ["H", 0.0, 0.3333, 0.2613], ["O", 0.8902, 0.0235, 0.6961], ["O", 0.3291, 0.6468, 0.9619], ["O", 0.6198, 0.3667, 0.7675], ["Ta", 0.4747, 0.3119, 0.6729], ["O", 0.2849, 0.9623, 0.911], ["O", 0.4858, 0.4612, 0.6447], ["O", 0.4207, 0.7107, 0.7406], ["O", 0.1649, 0.852, 0.9639], ["O", 0.6524, 0.5545, 0.8199], ["O", 0.2097, 0.252, 0.8392], ["O", 0.1184, 0.3873, 0.788], ["Ta", 0.185, 0.9926, 0.6722], ["O", 0.6614, 0.7466, 0.7], ["O", 0.1776, 0.3619, 0.6437], ["Ta", 0.0605, 0.196, 0.8085], ["O", 0.9579, 0.6093, 0.8138], ["Pr", 0.7445, 0.477, 0.9254], ["Pr", 0.0191, 0.0123, 0.8699], ["O", 0.3329, 0.1551, 0.6432], ["O", 0.5059, 0.4801, 0.8825], ["O", 0.9035, 0.5876, 0.7255], ["O", 0.1278, 0.6094, 0.7525], ["Pr", 0.7274, 0.2453, 0.8496], ["O", 0.547, 0.1065, 0.8846], ["Ta", 0.7411, 0.0921, 0.7656], ["Ta", 0.1834, 0.5098, 0.6694], ["O", 0.8894, 0.7533, 0.8576], ["O", 0.3643, 0.0583, 0.7936], ["O", 0.433, 0.5883, 0.7973], ["Ta", 0.185, 0.0243, 0.936], ["O", 0.9915, 0.4892, 0.9627], ["O", 0.1391, 0.4441, 0.9136], ["Ta", 0.0898, 0.7351, 0.7204], ["O", 0.9611, 0.4279, 0.8536], ["O", 0.3184, 0.1618, 0.9643], ["Ta", 0.3745, 0.934, 0.8729], ["O", 0.3158, 0.731, 0.7978], ["O", 0.184, 0.6738, 0.6928], ["Ta", 0.6715, 0.6135, 0.862], ["O", 0.5751, 0.027, 0.7414], ["Pr", 0.2032, 0.7062, 0.9278], ["O", 0.4191, 0.8209, 0.898], ["Ta", 0.8291, 0.8402, 0.9343], ["O", 0.8441, 0.1676, 0.9643], ["O", 0.0977, 0.038, 0.8059], ["O", 0.3533, 0.3025, 0.7879], ["Pr", 0.4204, 0.1224, 0.7438], ["O", 0.6493, 0.9048, 0.7897], ["O", 0.0536, 0.374, 0.6966], ["O", 0.3266, 0.6779, 0.6425], ["O", 0.7235, 0.6894, 0.9071], ["O", 0.5106, 0.4369, 0.7047], ["Pr", 0.6352, 0.0286, 0.9266], ["O", 0.5077, 0.4909, 0.9622], ["O", 0.9761, 0.5996, 0.9039], ["Ta", 0.5084, 0.7858, 0.8157], ["O", 0.5011, 0.9982, 0.6447], ["O", 0.2942, 0.9466, 0.6984], ["O", 0.9145, 0.1297, 0.8355], ["O", 0.8321, 0.7046, 0.6468], ["Ta", 0.9716, 0.6027, 0.8605], ["Pr", 0.1534, 0.8329, 0.8031], ["Ta", 0.4945, 0.5961, 0.7219], ["O", 0.4867, 0.9865, 0.9641], ["O", 0.5993, 0.7425, 0.8472], ["O", 0.0033, 0.9912, 0.9635], ["O", 0.161, 0.8766, 0.7506], ["O", 0.3053, 0.4408, 0.7426], ["O", 0.0135, 0.8514, 0.6943], ["Pr", 0.4535, 0.8528, 0.683], ["O", 0.1405, 0.3187, 0.9634], ["Pr", 0.8045, 0.3001, 0.6823], ["Pr", 0.3466, 0.4253, 0.9241], ["O", 0.5539, 0.2192, 0.6959], ["O", 0.7422, 0.2125, 0.7947], ["Ta", 0.8254, 0.8524, 0.6746], ["O", 0.3655, 0.5742, 0.6885], ["O", 0.0145, 0.5003, 0.6457], ["O", 0.1787, 0.7507, 0.8607], ["O", 0.525, 0.2735, 0.8341], ["Pr", 0.8766, 0.4558, 0.7715], ["Ta", 0.2704, 0.569, 0.7692], ["O", 0.4778, 0.9228, 0.838], ["O", 0.7503, 0.4786, 0.8689], ["Ta", 0.5425, 0.471, 0.7863], ["O", 0.8315, 0.2788, 0.9125], ["O", 0.689, 0.8553, 0.6459], ["O", 0.8335, 0.6808, 0.9624], ["O", 0.19, 0.1663, 0.9105], ["O", 0.9335, 0.1036, 0.771], ["O", 0.646, 0.3367, 0.6457], ["O", 0.6131, 0.6093, 0.7554], ["O", 0.8313, 0.9846, 0.9098], ["O", 0.8308, 0.1813, 0.6451], ["Ta", 0.3383, 0.1753, 0.8226], ["Ta", 0.9846, 0.3367, 0.9391], ["O", 0.2579, 0.0192, 0.8521], ["O", 0.0159, 0.9968, 0.6461], ["O", 0.6882, 0.8454, 0.9625], ["O", 0.2683, 0.1808, 0.6939], ["O", 0.8506, 0.2472, 0.7377], ["Pr", 0.0682, 0.2112, 0.7262], ["O", 0.6673, 0.3191, 0.9632], ["O", 0.0091, 0.879, 0.9151], ["O", 0.1797, 0.86, 0.6431]]}, "structure_after_r2scan": {"lattice_angstrom": [[9.228, 5.328, 0.0], [-9.228, 5.328, 0.0], [0.0, 0.0, 45.053]], "sites_fractional": [["Si", 0.0021, 0.5015, 0.6091], ["Si", 0.169, 0.8363, 0.6068], ["Si", 0.0027, 0.0006, 0.6091], ["Si", 0.1683, 0.3376, 0.6077], ["Si", 0.3352, 0.6712, 0.6067], ["Si", 0.3342, 0.1645, 0.6062], ["Si", 0.4979, 0.495, 0.6092], ["Si", 0.6694, 0.8367, 0.6091], ["Si", 0.502, 0.0017, 0.6091], ["Si", 0.664, 0.3344, 0.6091], ["Si", 0.8334, 0.6722, 0.6107], ["Si", 0.8334, 0.1707, 0.6103], ["C", 0.1661, 0.668, 0.5941], ["C", 0.3356, 0.0003, 0.5934], ["C", 0.1675, 0.1684, 0.5952], ["C", 0.3359, 0.5026, 0.5943], ["C", 0.5038, 0.8362, 0.5946], ["C", 0.4995, 0.3322, 0.5937], ["C", 0.665, 0.6663, 0.5959], ["C", 0.8363, 0.0032, 0.5958], ["C", 0.6673, 0.1695, 0.5951], ["C", 0.8339, 0.5032, 0.5969], ["C", 0.0001, 0.8341, 0.5945], ["C", 0.0004, 0.3349, 0.5946], ["Si", 0.1659, 0.6665, 0.5523], ["Si", 0.3343, 0.0001, 0.552], ["Si", 0.1662, 0.1667, 0.5525], ["Si", 0.3342, 0.5005, 0.5524], ["Si", 0.5012, 0.834, 0.5525], ["Si", 0.5001, 0.3329, 0.5521], ["Si", 0.666, 0.6664, 0.5532], ["Si", 0.834, 0.0007, 0.5531], ["Si", 0.6667, 0.1672, 0.553], ["Si", 0.8335, 0.5007, 0.5534], ["Si", 0.9994, 0.833, 0.5526], ["Si", 0.9996, 0.3334, 0.5527], ["C", 0.1667, 0.5, 0.5385], ["C", 0.3333, 0.8333, 0.5385], ["C", 0.1667, 1.0, 0.5385], ["C", 0.3333, 0.3333, 0.5385], ["C", 0.5, 0.6667, 0.5385], ["C", 0.5, 0.1667, 0.5385], ["C", 0.6667, 0.5, 0.5385], ["C", 0.8333, 0.8333, 0.5385], ["C", 0.6667, 1.0, 0.5385], ["C", 0.8333, 0.3333, 0.5385], ["C", 0.0, 0.6667, 0.5385], ["C", 0.0, 0.1667, 0.5385], ["Si", 0.1667, 0.5, 0.4965], ["Si", 0.3333, 0.8333, 0.4965], ["Si", 0.1667, 1.0, 0.4965], ["Si", 0.3333, 0.3333, 0.4965], ["Si", 0.5, 0.6667, 0.4965], ["Si", 0.5, 0.1667, 0.4965], ["Si", 0.6667, 0.5, 0.4965], ["Si", 0.8333, 0.8333, 0.4965], ["Si", 0.6667, 1.0, 0.4965], ["Si", 0.8333, 0.3333, 0.4965], ["Si", 0.0, 0.6667, 0.4965], ["Si", 0.0, 0.1667, 0.4965], ["C", 0.1667, 0.6667, 0.4825], ["C", 0.3333, 0.0, 0.4825], ["C", 0.1667, 0.1667, 0.4825], ["C", 0.3333, 0.5, 0.4825], ["C", 0.5, 0.8333, 0.4825], ["C", 0.5, 0.3333, 0.4825], ["C", 0.6667, 0.6667, 0.4825], ["C", 0.8333, 0.0, 0.4825], ["C", 0.6667, 0.1667, 0.4825], ["C", 0.8333, 0.5, 0.4825], ["C", 0.0, 0.8333, 0.4825], ["C", 0.0, 0.3333, 0.4825], ["Si", 0.1667, 0.6667, 0.4406], ["Si", 0.3333, 0.0, 0.4406], ["Si", 0.1667, 0.1667, 0.4406], ["Si", 0.3333, 0.5, 0.4406], ["Si", 0.5, 0.8333, 0.4406], ["Si", 0.5, 0.3333, 0.4406], ["Si", 0.6667, 0.6667, 0.4406], ["Si", 0.8333, 0.0, 0.4406], ["Si", 0.6667, 0.1667, 0.4406], ["Si", 0.8333, 0.5, 0.4406], ["Si", 0.0, 0.8333, 0.4406], ["Si", 0.0, 0.3333, 0.4406], ["C", 1.0, 0.5, 0.4268], ["C", 0.1667, 0.8333, 0.4268], ["C", 0.0, 0.0, 0.4268], ["C", 0.1667, 0.3333, 0.4268], ["C", 0.3333, 0.6667, 0.4268], ["C", 0.3333, 0.1667, 0.4268], ["C", 0.5, 0.5, 0.4268], ["C", 0.6667, 0.8333, 0.4268], ["C", 0.5, 1.0, 0.4268], ["C", 0.6667, 0.3333, 0.4268], ["C", 0.8333, 0.6667, 0.4268], ["C", 0.8333, 0.1667, 0.4268], ["Si", 1.0, 0.5, 0.3847], ["Si", 0.1667, 0.8333, 0.3847], ["Si", 0.0, 0.0, 0.3847], ["Si", 0.1667, 0.3333, 0.3847], ["Si", 0.3333, 0.6667, 0.3847], ["Si", 0.3333, 0.1667, 0.3847], ["Si", 0.5, 0.5, 0.3847], ["Si", 0.6667, 0.8333, 0.3847], ["Si", 0.5, 1.0, 0.3847], ["Si", 0.6667, 0.3333, 0.3847], ["Si", 0.8333, 0.6667, 0.3847], ["Si", 0.8333, 0.1667, 0.3847], ["C", 0.1667, 0.6667, 0.3707], ["C", 0.3333, 0.0, 0.3707], ["C", 0.1667, 0.1667, 0.3707], ["C", 0.3333, 0.5, 0.3707], ["C", 0.5, 0.8333, 0.3707], ["C", 0.5, 0.3333, 0.3707], ["C", 0.6667, 0.6667, 0.3707], ["C", 0.8333, 0.0, 0.3707], ["C", 0.6667, 0.1667, 0.3707], ["C", 0.8333, 0.5, 0.3707], ["C", 0.0, 0.8333, 0.3707], ["C", 0.0, 0.3333, 0.3707], ["H", 0.1667, 0.6667, 0.347], ["H", 0.3333, 0.0, 0.347], ["H", 0.1667, 0.1667, 0.347], ["H", 0.3333, 0.5, 0.347], ["H", 0.5, 0.8333, 0.347], ["H", 0.5, 0.3333, 0.347], ["H", 0.6667, 0.6667, 0.347], ["H", 0.8333, 0.0, 0.347], ["H", 0.6667, 0.1667, 0.347], ["H", 0.8333, 0.5, 0.347], ["H", 0.0, 0.8333, 0.347], ["H", 0.0, 0.3333, 0.347], ["Si", 0.9977, 0.4996, 0.0009], ["Si", 0.1657, 0.8354, 0.0003], ["Si", 0.9993, 0.998, 0.0005], ["Si", 0.1626, 0.3296, 0.0002], ["Si", 0.3338, 0.6609, 0.9983], ["Si", 0.3326, 0.1663, 0.0006], ["Si", 0.5003, 0.4963, 0.9982], ["Si", 0.6662, 0.8328, 0.9996], ["Si", 0.4961, 0.9952, 0.9993], ["Si", 0.6637, 0.3271, 0.9984], ["Si", 0.8317, 0.6676, 0.9992], ["Si", 0.8322, 0.1642, 0.0007], ["C", 0.1668, 0.6665, 0.0126], ["C", 0.3324, 0.9997, 0.0141], ["C", 0.1647, 0.165, 0.014], ["C", 0.3322, 0.4952, 0.0131], ["C", 0.4985, 0.8295, 0.0132], ["C", 0.5001, 0.3312, 0.0134], ["C", 0.6651, 0.6655, 0.013], ["C", 0.8333, 0.9986, 0.0138], ["C", 0.6649, 0.1626, 0.0135], ["C", 0.8308, 0.4992, 0.0127], ["C", 0.9981, 0.8316, 0.0141], ["C", 0.9981, 0.3332, 0.0141], ["Si", 0.1669, 0.6668, 0.0554], ["Si", 0.3334, 0.0001, 0.0558], ["Si", 0.1664, 0.1664, 0.0559], ["Si", 0.3335, 0.4991, 0.0553], ["Si", 0.4998, 0.8323, 0.0553], ["Si", 0.5, 0.3329, 0.0554], ["Si", 0.666, 0.6663, 0.0553], ["Si", 0.8331, 0.9995, 0.0559], ["Si", 0.666, 0.1658, 0.0555], ["Si", 0.8326, 0.4999, 0.0554], ["Si", 0.9994, 0.8328, 0.0559], ["Si", 0.9996, 0.3335, 0.0561], ["C", 0.1667, 0.5, 0.0697], ["C", 0.3333, 0.8333, 0.0697], ["C", 0.1667, 1.0, 0.0697], ["C", 0.3333, 0.3333, 0.0697], ["C", 0.5, 0.6667, 0.0697], ["C", 0.5, 0.1667, 0.0697], ["C", 0.6667, 0.5, 0.0697], ["C", 0.8333, 0.8333, 0.0697], ["C", 0.6667, 1.0, 0.0697], ["C", 0.8333, 0.3333, 0.0697], ["C", 0.0, 0.6667, 0.0697], ["C", 0.0, 0.1667, 0.0697], ["Si", 0.1667, 0.5, 0.1118], ["Si", 0.3333, 0.8333, 0.1118], ["Si", 0.1667, 1.0, 0.1118], ["Si", 0.3333, 0.3333, 0.1118], ["Si", 0.5, 0.6667, 0.1118], ["Si", 0.5, 0.1667, 0.1118], ["Si", 0.6667, 0.5, 0.1118], ["Si", 0.8333, 0.8333, 0.1118], ["Si", 0.6667, 1.0, 0.1118], ["Si", 0.8333, 0.3333, 0.1118], ["Si", 0.0, 0.6667, 0.1118], ["Si", 0.0, 0.1667, 0.1118], ["C", 0.1667, 0.6667, 0.1258], ["C", 0.3333, 0.0, 0.1258], ["C", 0.1667, 0.1667, 0.1258], ["C", 0.3333, 0.5, 0.1258], ["C", 0.5, 0.8333, 0.1258], ["C", 0.5, 0.3333, 0.1258], ["C", 0.6667, 0.6667, 0.1258], ["C", 0.8333, 0.0, 0.1258], ["C", 0.6667, 0.1667, 0.1258], ["C", 0.8333, 0.5, 0.1258], ["C", 0.0, 0.8333, 0.1258], ["C", 0.0, 0.3333, 0.1258], ["Si", 0.1667, 0.6667, 0.1677], ["Si", 0.3333, 0.0, 0.1677], ["Si", 0.1667, 0.1667, 0.1677], ["Si", 0.3333, 0.5, 0.1677], ["Si", 0.5, 0.8333, 0.1677], ["Si", 0.5, 0.3333, 0.1677], ["Si", 0.6667, 0.6667, 0.1677], ["Si", 0.8333, 0.0, 0.1677], ["Si", 0.6667, 0.1667, 0.1677], ["Si", 0.8333, 0.5, 0.1677], ["Si", 0.0, 0.8333, 0.1677], ["Si", 0.0, 0.3333, 0.1677], ["C", 1.0, 0.5, 0.1815], ["C", 0.1667, 0.8333, 0.1815], ["C", 0.0, 0.0, 0.1815], ["C", 0.1667, 0.3333, 0.1815], ["C", 0.3333, 0.6667, 0.1815], ["C", 0.3333, 0.1667, 0.1815], ["C", 0.5, 0.5, 0.1815], ["C", 0.6667, 0.8333, 0.1815], ["C", 0.5, 1.0, 0.1815], ["C", 0.6667, 0.3333, 0.1815], ["C", 0.8333, 0.6667, 0.1815], ["C", 0.8333, 0.1667, 0.1815], ["Si", 1.0, 0.5, 0.2235], ["Si", 0.1667, 0.8333, 0.2235], ["Si", 0.0, 0.0, 0.2235], ["Si", 0.1667, 0.3333, 0.2235], ["Si", 0.3333, 0.6667, 0.2235], ["Si", 0.3333, 0.1667, 0.2235], ["Si", 0.5, 0.5, 0.2235], ["Si", 0.6667, 0.8333, 0.2235], ["Si", 0.5, 1.0, 0.2235], ["Si", 0.6667, 0.3333, 0.2235], ["Si", 0.8333, 0.6667, 0.2235], ["Si", 0.8333, 0.1667, 0.2235], ["C", 0.1667, 0.6667, 0.2375], ["C", 0.3333, 0.0, 0.2375], ["C", 0.1667, 0.1667, 0.2375], ["C", 0.3333, 0.5, 0.2375], ["C", 0.5, 0.8333, 0.2375], ["C", 0.5, 0.3333, 0.2375], ["C", 0.6667, 0.6667, 0.2375], ["C", 0.8333, 0.0, 0.2375], ["C", 0.6667, 0.1667, 0.2375], ["C", 0.8333, 0.5, 0.2375], ["C", 0.0, 0.8333, 0.2375], ["C", 0.0, 0.3333, 0.2375], ["H", 0.1667, 0.6667, 0.2613], ["H", 0.3333, 0.0, 0.2613], ["H", 0.1667, 0.1667, 0.2613], ["H", 0.3333, 0.5, 0.2613], ["H", 0.5, 0.8333, 0.2613], ["H", 0.5, 0.3333, 0.2613], ["H", 0.6667, 0.6667, 0.2613], ["H", 0.8333, 0.0, 0.2613], ["H", 0.6667, 0.1667, 0.2613], ["H", 0.8333, 0.5, 0.2613], ["H", 0.0, 0.8333, 0.2613], ["H", 0.0, 0.3333, 0.2613], ["O", 0.8932, 0.0111, 0.6967], ["O", 0.3286, 0.6459, 0.9626], ["O", 0.6422, 0.368, 0.7682], ["Ta", 0.473, 0.3073, 0.6725], ["O", 0.2817, 0.9588, 0.9105], ["O", 0.4855, 0.4588, 0.6451], ["O", 0.4217, 0.7032, 0.7426], ["O", 0.164, 0.849, 0.9638], ["O", 0.657, 0.5674, 0.8207], ["O", 0.2234, 0.2737, 0.8312], ["O", 0.1003, 0.3784, 0.7862], ["Ta", 0.18, 0.9861, 0.6723], ["O", 0.6604, 0.7361, 0.7008], ["O", 0.1772, 0.359, 0.644], ["Ta", 0.0477, 0.186, 0.808], ["O", 0.9511, 0.6001, 0.813], ["Pr", 0.7587, 0.4867, 0.9259], ["Pr", 0.0213, 0.0019, 0.8694], ["O", 0.33, 0.1522, 0.6437], ["O", 0.5051, 0.4707, 0.8838], ["O", 0.9058, 0.5659, 0.7234], ["O", 0.1344, 0.6251, 0.7556], ["Pr", 0.7197, 0.2564, 0.8478], ["O", 0.5508, 0.1108, 0.8831], ["Ta", 0.7313, 0.079, 0.7658], ["Ta", 0.1836, 0.5061, 0.6694], ["O", 0.8859, 0.7508, 0.8586], ["O", 0.3563, 0.0454, 0.7932], ["O", 0.4246, 0.5734, 0.7979], ["Ta", 0.1816, 0.0189, 0.9361], ["O", 0.9936, 0.4935, 0.9623], ["O", 0.1462, 0.4504, 0.9143], ["Ta", 0.086, 0.7287, 0.7202], ["O", 0.9596, 0.4275, 0.8535], ["O", 0.3159, 0.1611, 0.9638], ["Ta", 0.3767, 0.9355, 0.8721], ["O", 0.3113, 0.7194, 0.8004], ["O", 0.186, 0.6728, 0.6933], ["Ta", 0.6659, 0.6109, 0.8631], ["O", 0.563, 0.0227, 0.7434], ["Pr", 0.2129, 0.7105, 0.9287], ["O", 0.4213, 0.8258, 0.898], ["Ta", 0.8252, 0.8407, 0.9344], ["O", 0.8443, 0.17, 0.9639], ["O", 0.0936, 0.0293, 0.809], ["O", 0.361, 0.2863, 0.7801], ["Pr", 0.4119, 0.1253, 0.7428], ["O", 0.6458, 0.8946, 0.7901], ["O", 0.0534, 0.3748, 0.6971], ["O", 0.3259, 0.6756, 0.6428], ["O", 0.7195, 0.6857, 0.908], ["O", 0.4994, 0.4247, 0.7053], ["Pr", 0.6417, 0.0394, 0.9264], ["O", 0.5049, 0.4901, 0.9622], ["O", 0.9887, 0.6066, 0.9027], ["Ta", 0.5043, 0.7755, 0.8165], ["O", 0.4994, 0.9958, 0.6449], ["O", 0.2933, 0.9434, 0.6985], ["O", 0.9189, 0.1249, 0.8383], ["O", 0.8305, 0.6971, 0.6468], ["Ta", 0.9729, 0.6043, 0.8597], ["Pr", 0.1516, 0.8146, 0.7986], ["Ta", 0.4922, 0.5873, 0.7227], ["O", 0.487, 0.9855, 0.9636], ["O", 0.5865, 0.7343, 0.8498], ["O", 0.0012, 0.9898, 0.9634], ["O", 0.1493, 0.8797, 0.7487], ["O", 0.2913, 0.434, 0.7415], ["O", 0.0085, 0.8367, 0.6937], ["Pr", 0.4464, 0.8469, 0.683], ["O", 0.141, 0.3192, 0.9635], ["Pr", 0.8085, 0.3116, 0.6823], ["Pr", 0.3426, 0.4132, 0.9249], ["O", 0.5566, 0.219, 0.6959], ["O", 0.7487, 0.2043, 0.7954], ["Ta", 0.8207, 0.8423, 0.6744], ["O", 0.3657, 0.5751, 0.689], ["O", 0.0153, 0.5004, 0.6461], ["O", 0.1775, 0.7651, 0.857], ["O", 0.5246, 0.2941, 0.826], ["Pr", 0.8912, 0.4433, 0.7707], ["Ta", 0.2711, 0.561, 0.7702], ["O", 0.4789, 0.9196, 0.8378], ["O", 0.7505, 0.4777, 0.8691], ["Ta", 0.5501, 0.4521, 0.7883], ["O", 0.8333, 0.2866, 0.9131], ["O", 0.6857, 0.8499, 0.6463], ["O", 0.8327, 0.6801, 0.9623], ["O", 0.1853, 0.1613, 0.9103], ["O", 0.929, 0.091, 0.7711], ["O", 0.6478, 0.3374, 0.646], ["O", 0.6, 0.5867, 0.7563], ["O", 0.8264, 0.9818, 0.9093], ["O", 0.8306, 0.182, 0.6459], ["Ta", 0.328, 0.1683, 0.8197], ["Ta", 0.9888, 0.3413, 0.9391], ["O", 0.2777, 0.0469, 0.8542], ["O", 0.0132, 0.9912, 0.6463], ["O", 0.6864, 0.8473, 0.9626], ["O", 0.2636, 0.1728, 0.6949], ["O", 0.8436, 0.2311, 0.7368], ["Pr", 0.0632, 0.2062, 0.7263], ["O", 0.6675, 0.3207, 0.9627], ["O", 0.0048, 0.8756, 0.9153], ["O", 0.1788, 0.8565, 0.6432]]}, "definitions": "The barrier for holes is the channel's valence edge less the insulator's, and that for electrons is the insulator's conduction edge less the channel's. By our own rule, the glass's valence edge passes over one filled level for every 20 anions, which in oxides usually puts it 0.2 to 0.7 eV under the highest, and with nitrogen can put it further. Its conduction edge passes over up to as many empty levels that are spread over fewer than ten atoms.", "notes_on_the_results": {"known_limit": "Against 12 measured cases on GaN and SiC, ten of this method's conduction edges were within about 0.8 eV, as often high as low. MgO's was about 3 eV too low, and that of an oxide of Al and Ti 1.5 eV too high. So a change in the barrier for electrons between insulators was no better than predicting none. Where our DFT code holds a lanthanide's 4f shell in the core, it uses pslibrary's PAW files with an added f projector. That projector was set by agreement with VASP, so a repeat in VASP isn't wholly independent. "}, "run_times": ["r²SCAN and HSE06 on the channel's crystal in our DFT code (8 atoms): 8 s on 16 vCPUs (Intel Xeon).", "melt, quench and vibrations of the glass with PET-MAD, 6 runs (93 atoms): 1,239 to 1,942 s each on 4 vCPUs (AMD EPYC).", "r²SCAN relaxation of the glass in our DFT code, 6 runs (93 atoms): 182 to 461 s each on 16 vCPUs (AMD EPYC).", "levels of the glass in our DFT code, once with HSE06 and twice with dielectric-dependent PBE0, 6 runs (93 atoms): 188 to 237 s each on 16 vCPUs (AMD EPYC).", "melt and quench of the insulator on the channel with PET-MAD, 10 runs (273 atoms): 677 to 1,231 s each on 16 vCPUs (AMD EPYC, Intel Xeon).", "r²SCAN relaxation of the stack in our DFT code, 10 runs (369 atoms): 244 to 785 s each on 16 vCPUs (AMD EPYC, Intel Xeon)."]}